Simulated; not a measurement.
{"film": "amorphous In–Ga–Zn oxide (In:Ga:Zn = 2:1:2)", "defect": "one added H", "method": "Plane-wave PAW DFT in VASP 6.6.1, with the potentials In_d, Ga_d_GW, Zn, O and H, at 450 eV, in a periodic amorphous cell of about 72 metal atoms, made self-consistent at the one k-point (¼, ¼, ¼). Each run begins with a rough one in PBEsol, which in a charged cell gives a BRMIX warning, as it starts from neutral atoms. Every run is a single point at a structure that r²SCAN relaxed in our DFT code, in a cell that a learned potential had quenched. A defect's structure is a minimum from a search about one site. It needn't be the lowest there, nor its charge the stable one. The cell has one defect for about 100 O, and a uniform background cancels any charge. Its O are matched to the perfect film's by the least movement, which also names any vacant site, and a distance from the defect is from the nearest of that site and its H. r²SCAN and LAK are meta-GGAs, and HSE06 is a screened hybrid. A quadrupole coupling, as NMR sees it, is C_Q = eQV_zz/h, where V_zz is the largest principal value in size of the electric field gradient at the nucleus, with the atoms at rest and no spin. η is that tensor's asymmetry, from 0 to 1, and near 1 the sign of C_Q means little. Q is 2.85783 for ²H, −25.58 for ¹⁷O, 772 for ¹¹⁵In, 107 for ⁷¹Ga and 122 for ⁶⁷Zn, in mb (Pyykkö, Mol. Phys. 116, 1328, 2018), the last good to 8%. The cores are frozen, so their polarisation is left out. The atoms described are any H, any hydroxyl's O, the nearest metal to any H on metal and, where electrons are trapped, the nearby metal or pair of metals whose spheres gain most s electrons in r²SCAN. Beside an H, those must also match the metals that hold the electrons in our DFT code. If that leaves no O or no metal, the most changed one is added, which is that within 4 Å whose 1s level the defect moves most, up or down. In, Ga and Zn count as bonded to O within 2.65, 2.35 and 2.5 Å, and to H within 2.45, 2.2 and 2.25, and H to O within 1.3.", "film's_making": "The film is modelled by 7 cubic, periodic and stoichiometric cells of 161 atoms, with no surface and no hydrogen of their own. A learned potential cooled each from a melt, at 10 K/ps from 1,900 to 700 K, at no pressure. 1 more of this film's cells was dropped for beginning to crystallise. r²SCAN relaxed the cells to zero pressure, though a cube keeps a shear stress of about 1 GPa, and aged them: it put a vacancy (neutral, and +2) or a proton at each O, or a hydride beside each metal atom, relaxed, undid that and relaxed again, and kept any form that was over 0.04 eV lower with no O–O or metal–metal bond. A wider search can still find lower ones. A sputtered or ALD film isn't made so, and its structure may differ.", "known_errors": "Against PySCF's r²SCAN with all electrons in 11 small molecules, the gradients at In, Ga and Zn were on average 10 to 12% too small with the usual potentials, and 2 to 4% with semicore ones, which free the next s and p shells. With either they were about 4% too small at O, and 3% too large at H. In four cells of amorphous InGaZnO₄, semicore potentials raised In's by 10%, Ga's by 9% and Zn's by 4%. No value here is corrected for that. In five defects' cells with the usual potentials, a cutoff of 600 eV or four k-points moved an element's in r²SCAN by under 1% on average. No larger cell was tried, and no second code has repeated a film.", "lab_check": "Against seven measured couplings of Zn, Ga and O in crystalline oxides and hydroxides, r²SCAN's median miss was 20%, which misses our bar of 15%, LAK's 20% and HSE06's 18%. r²SCAN's were 20 to 26% too small at three Ga, 43% at the one Zn, and up to 17% too large at three O. With semicore potentials, which we tried afterwards, its median miss was 18%. We found none at In or H, or in a film.", "series": "Quadrupole couplings: added H atoms in amorphous In–Ga–Zn oxide (In:Ga:Zn = 2:1:2)", "cell": {"name": "cell 5, site 157", "atoms_with_no_defect": "In28 Ga14 Zn28 O91", "side_Å": 12.76, "film's_density_g/cm³": 6.03}, "charge": "−1", "hydrogen_is": "a hydroxyl", "atoms_within_4_Å_of_the_defect_or_described_below,_by_their_numbers_in_this_cell,_xyz_in_Å": "H 161: 0.00 0.00 0.00; O 142: 0.44 -0.70 -0.54; O 106: -0.48 1.49 0.90; Zn 65: 1.80 -1.38 0.63; In 1: -0.85 2.05 -1.24; Zn 51: -0.57 -1.90 -1.73; O 97: -2.30 0.51 -1.33; O 107: 0.91 -1.45 2.37; Zn 47: -1.54 0.97 2.41; In 12: -0.96 -2.13 1.95; O 146: 0.47 1.34 -2.70; O 157: -2.44 -0.63 1.75; O 103: -1.43 -2.74 -0.03; Ga 36: 0.85 2.77 1.24; Ga 32: -3.14 -0.12 0.17; O 155: 3.31 -0.31 0.97; O 110: 2.61 2.29 0.70; In 16: 2.15 -0.86 -2.70; O 120: 0.51 3.55 -0.52; Zn 62: 3.61 1.02 -0.42; Zn 58: 2.97 1.09 2.32; O 73: -1.55 -1.36 -3.34", "about_this_form": ["A wider search in r²SCAN has since found a lower form at this site and charge.", "In r²SCAN this form's highest filled level lies over the conduction edge or within 0.3 eV of it, so in a larger cell the band may take its electrons.", "Its H is bonded as at charge +1, and metals nearby trap the two further electrons. Except in Ga-rich films with no In, such forms nearly always lie over their site's form at +1 in HSE06, even with the Fermi level at the conduction edge.", "The film doesn't go back once this defect is undone, so its changes include a lasting rearrangement."], "nuclei": [{"nucleus": "²H of atom 161", "is": "a hydroxyl's H", "neighbours_(and_how_many_O_each_metal_has)": "nearest O at 0.985 and 1.80 Å; its O has Zn at 1.93 Å (4 O), Zn at 1.96 Å (4 O)", "C_Q_MHz": {"r²SCAN": 0.232, "LAK": 0.231, "HSE06": 0.234}, "η": {"r²SCAN": 0.06, "LAK": 0.07, "HSE06": 0.06}}, {"nucleus": "¹⁷O of atom 142", "is": "a hydroxyl's O", "neighbours_(and_how_many_O_each_metal_has)": "Zn at 1.93 Å (4 O), Zn at 1.96 Å (4 O); H at 0.985 Å", "from_the_defect_Å": 0.99, "in_the_perfect_film": "Zn at 1.89 Å (4 O), Zn at 1.90 Å (4 O), In at 2.05 Å (5 O)", "moved_from_there_Å": 1.13, "in_the_perfect_film_in_r²SCAN": {"C_Q_MHz": 5.9, "η": 0.34}, "C_Q_MHz": {"r²SCAN": -5.84, "LAK": -6.06, "HSE06": 5.91}, "η": {"r²SCAN": 0.98, "LAK": 0.9, "HSE06": 1.0}}, {"nucleus": "¹¹⁵In of atom 16", "is": "a metal with a share of the trapped electrons", "neighbours": "O at 2.18 and 2.19 Å; nearest metal Zn at 3.06 Å", "from_the_defect_Å": 3.56, "in_the_perfect_film": "O at 2.05, 2.09, 2.09, 2.35 and 2.36 Å; nearest metal Zn at 3.09 Å", "moved_from_there_Å": 0.4, "s_electrons_gained_in_r²SCAN": 0.31, "in_the_perfect_film_in_r²SCAN": {"C_Q_MHz": 201, "η": 0.5}, "C_Q_MHz": {"r²SCAN": 346, "LAK": 350, "HSE06": 360}, "η": {"r²SCAN": 0.44, "LAK": 0.5, "HSE06": 0.48}}], "other_atoms_within_4_Å": {"columns": "the atom (and its neighbours), its distance from the defect in Å, C_Q in MHz in the perfect film in r²SCAN, the same here in r²SCAN, LAK and HSE06, and η here in r²SCAN", "rows": ["O 106 (InGaZn) 1.80 4.42 3.73 3.47 3.98 0.28", "Zn 65 (4 O) 2.36 24.8 -11.5 -11.7 -11.6 0.91", "In 1 (5 O) 2.54 172 190 189 200 0.48", "Zn 51 (4 O) 2.63 21.4 21.6 21.8 21.5 0.66", "O 97 (In2Ga) 2.71 4.85 5.23 4.89 5.47 0.33", "O 107 (In2Zn) 2.92 2.28 -2.86 -2.62 -3.06 0.15", "Zn 47 (4 O) 3.02 -18.3 17.4 17.6 -17.8 0.96", "In 12 (5 O) 3.04 191 193 190 202 0.36", "O 146 (InGaZn) 3.05 5.83 5.13 4.84 5.34 0.42", "O 157 (InGaZn) 3.07 -3.43 -3.64 -3.42 -3.81 0.87", "O 103 (In2GaZn) 3.09 3.57 3.55 3.39 3.64 0.81", "Ga 36 (5 O) 3.15 -9.7 -10.0 -10.1 -10.4 0.25", "Ga 32 (4 O) 3.15 -18.4 -17.1 -17.1 -18.0 0.85", "O 155 (InZn3) 3.46 -1.98 -1.76 -1.66 -1.82 0.24", "O 110 (GaZn3) 3.54 3.14 3.17 2.96 3.33 0.93", "O 120 (In2GaZn) 3.63 2.45 2.57 2.39 2.67 0.58", "Zn 62 (4 O) 3.78 -18.3 -19.7 -20.1 -20.9 0.41", "Zn 58 (4 O) 3.92 38.3 39.0 39.8 39.4 0.25", "O 73 (InZn3) 3.92 -1.38 -1.13 -1.08 -1.17 0.24"]}, "run_times": ["r²SCAN ground state, with core levels and field gradients, in VASP, 2 runs (161 to 162 atoms): 564 to 786 s each on 16 vCPUs (AMD EPYC).", "LAK ground state, with core levels and field gradients, in VASP (162 atoms): 987 s on 16 vCPUs (Intel Xeon).", "HSE06 ground state, with core levels and field gradients, in VASP (162 atoms): 3,778 s on 16 vCPUs (AMD EPYC)."]}